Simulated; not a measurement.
{"formula": "AlVO3", "space_group": "P-1", "property": "infrared spectrum", "method": {"name": "r²SCAN+U (U = 1 eV on V), from the harmonic vibrations at Γ and the Born charges, with those charges from Berry phases, and with the electronic permittivity in HSE06", "program": "dft", "known_error": "In our tests of r²SCAN on 200 measured infrared and Raman lines of 41 crystals, half of the frequencies were within 1.6% and nine in ten within 7%, soft ones worst, but no intensity was compared with a measurement; none of those tests was on a magnet."}, "notes": ["In our tests HSE06's electronic permittivity was 5% below the measured one in MnO, and 7 to 25% below PBEsol+U's in four oxides.", "By symmetry, the optical modes are 15Ag, seen in Raman spectra alone; and 12Au, seen in infrared spectra alone.", "Only a few kinds of bond are examined in naming a mode's motion, so it may also stretch others.", "The lines are at their harmonic, transverse frequencies. Stability away from Γ wasn't calculated. Intensities are areas, averaged over directions and for a mole of the formula as it's written. A relative one has the largest as 100, and is null where symmetry forbids the line. Only the main shares of the kinetic energy are given.", "The remaining notes are on the crystal's structure and ground state.", "The crystal's structure is within 0.1 Å of space group R-3.", "In our tests on oxides, the gap in r²SCAN with a U missed measured ones by 0.5 eV on average, and was about as often too wide as too narrow.", "r²SCAN+U can choose the wrong magnetic order, or give one to a crystal that really has none.", "With a U, an order of the d orbitals can distort a crystal far more than it really does."], "caution": "Some of these results are doubtful; see the notes after them.", "structure": {"cell": {"a": 4.886, "b": 4.891, "c": 5.285, "alpha": 90.08, "beta": 116.94, "gamma": 119.83}, "sites": [["Al", "2i", 0.1996, 0.3505, 0.05], ["V", "2i", 0.2041, 0.8486, 0.5552], ["O", "2i", 0.0057, 0.0579, 0.2398], ["O", "2i", 0.2865, 0.7311, 0.236], ["O", "2i", 0.3254, 0.5558, 0.7629]], "relaxed_in": "r²SCAN+U (U = 1 eV on V)", "starting_structure": "a calculated one from the Materials Project"}, "values": {"infrared_active_lines": 12, "strongest_line_cm-1": 504, "its_intensity_km_per_mol": 772, "total_intensity_km_per_mol": 4942, "highest_polar_longitudinal_frequency_cm-1": 824, "lines": [{"frequency_cm-1": 244, "symmetry": "Ag", "relative_intensity": null, "raman_active": true, "kinetic_energy": "V 84%"}, {"frequency_cm-1": 246, "symmetry": "Au", "relative_intensity": 90, "raman_active": false, "kinetic_energy": "O 77%, V 20%", "motion": "stretches V–O and Al–O"}, {"frequency_cm-1": 278, "symmetry": "Ag", "relative_intensity": null, "raman_active": true, "kinetic_energy": "V 80%"}, {"frequency_cm-1": 288, "symmetry": "Ag", "relative_intensity": null, "raman_active": true, "kinetic_energy": "V 79%"}, {"frequency_cm-1": 336, "symmetry": "Au", "relative_intensity": 19, "raman_active": false, "kinetic_energy": "O 36%, V 32%, Al 31%"}, {"frequency_cm-1": 337, "symmetry": "Ag", "relative_intensity": null, "raman_active": true, "kinetic_energy": "O 92%"}, {"frequency_cm-1": 345, "symmetry": "Ag", "relative_intensity": null, "raman_active": true, "kinetic_energy": "O 89%"}, {"frequency_cm-1": 348, "symmetry": "Au", "relative_intensity": 26, "raman_active": false, "kinetic_energy": "Al 41%, V 34%, O 25%"}, {"frequency_cm-1": 357, "symmetry": "Au", "relative_intensity": 67, "raman_active": false, "kinetic_energy": "O 47%, V 32%, Al 21%"}, {"frequency_cm-1": 374, "symmetry": "Ag", "relative_intensity": null, "raman_active": true, "kinetic_energy": "Al 81%"}, {"frequency_cm-1": 382, "symmetry": "Au", "relative_intensity": 56, "raman_active": false, "kinetic_energy": "O 70%, Al 17%"}, {"frequency_cm-1": 396, "symmetry": "Ag", "relative_intensity": null, "raman_active": true, "kinetic_energy": "O 71%, Al 19%"}, {"frequency_cm-1": 407, "symmetry": "Ag", "relative_intensity": null, "raman_active": true, "kinetic_energy": "O 70%, Al 22%", "motion": "stretches V–O and Al–O"}, {"frequency_cm-1": 468, "symmetry": "Ag", "relative_intensity": null, "raman_active": true, "kinetic_energy": "O 98%"}, {"frequency_cm-1": 481, "symmetry": "Au", "relative_intensity": 81, "raman_active": false, "kinetic_energy": "O 74%, Al 21%", "motion": "stretches V–O"}, {"frequency_cm-1": 504, "symmetry": "Au", "relative_intensity": 100, "raman_active": false, "kinetic_energy": "O 68%, Al 26%", "motion": "stretches Al–O and V–O"}, {"frequency_cm-1": 508, "symmetry": "Ag", "relative_intensity": null, "raman_active": true, "kinetic_energy": "Al 71%, O 25%", "motion": "stretches Al–O"}, {"frequency_cm-1": 510, "symmetry": "Ag", "relative_intensity": null, "raman_active": true, "kinetic_energy": "Al 64%, O 30%", "motion": "stretches Al–O"}, {"frequency_cm-1": 516, "symmetry": "Au", "relative_intensity": 85, "raman_active": false, "kinetic_energy": "O 74%, Al 23%", "motion": "stretches Al–O and V–O"}, {"frequency_cm-1": 536, "symmetry": "Au", "relative_intensity": 26, "raman_active": false, "kinetic_energy": "O 48%, V 28%, Al 23%", "motion": "stretches V–O"}, {"frequency_cm-1": 582, "symmetry": "Au", "relative_intensity": 31, "raman_active": false, "kinetic_energy": "O 87%", "motion": "stretches Al–O"}, {"frequency_cm-1": 587, "symmetry": "Ag", "relative_intensity": null, "raman_active": true, "kinetic_energy": "O 97%", "motion": "stretches Al–O and V–O"}, {"frequency_cm-1": 599, "symmetry": "Au", "relative_intensity": 45, "raman_active": false, "kinetic_energy": "O 84%", "motion": "stretches Al–O"}, {"frequency_cm-1": 650, "symmetry": "Au", "relative_intensity": 13, "raman_active": false, "kinetic_energy": "O 96%", "motion": "stretches Al–O and V–O"}, {"frequency_cm-1": 678, "symmetry": "Ag", "relative_intensity": null, "raman_active": true, "kinetic_energy": "O 97%", "motion": "stretches V–O and Al–O"}, {"frequency_cm-1": 683, "symmetry": "Ag", "relative_intensity": null, "raman_active": true, "kinetic_energy": "O 97%", "motion": "stretches V–O and Al–O"}, {"frequency_cm-1": 739, "symmetry": "Ag", "relative_intensity": null, "raman_active": true, "kinetic_energy": "O 99%", "motion": "stretches V–O and Al–O"}]}, "ground_state": {"method": "r²SCAN+U", "program": "dft", "energy_above_hull_meV_per_atom": 24, "magnetic_order": "antiferromagnetic", "kind_of_order_is_decided_in_this_method": false}, "notes_on_the_results": {"notes": ["The second strongest line, at 246 cm⁻¹, is 90% as strong as the strongest, so a small error could make them change places.", "The Born charges, as means over directions and each element's atoms, are 3.30 for Al, 3.51 for V and −2.27 for O. A line's dipole needn't follow from the mean Born charges, since their principal values run from −3.11 to −1.52 for O.", "The remaining notes are on the crystal's structure and ground state.", "The crystal's relaxation began in space group R-3 with 10 atoms in the primitive cell, and didn't keep that symmetry.", "Learned potentials relaxed some other structures of this formula and put them higher, and DFT didn't calculate them, so one may still be lower.", "The magnetic order is undecided, since the states that were compared may fill their orbitals differently."]}, "run_times": {"this_property": ["r²SCAN+U finite-difference Γ-point phonons with their ground state (20 atoms, 140 k-points, spin-polarised): 38 min on 16 vCPUs (AMD EPYC).", "r²SCAN+U single point with Berry-phase polarisation, 31 runs (20 atoms, 336 k-points, spin-polarised): 2.2 to 4.4 min each on 16 vCPUs (AMD EPYC), summing to 2.0 h.", "HSE06 single point (20 atoms, 48 k-points, spin-polarised): 4.7 min on 16 vCPUs (AMD EPYC).", "HSE06 DFPT permittivity and Born charges with their ground state (20 atoms, 48 k-points, spin-polarised): 25 min on 32 vCPUs (AMD EPYC).", "Together these used 56 vCPU-hours."]}}